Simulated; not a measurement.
{"formula": "NaOsAsO6", "space_group": "C2", "property": "magnetic ground state among collinear orders", "method": {"name": "r²SCAN", "program": "dft", "known_error": "On insulators without a U in our tests, it told rightly whether a magnet has a net moment or is an antiferromagnet in 124 of 135, missed measured ordered moments by 0.4 μB on average, and gave an order to 9 of 22 that really have none. Its competing phases and elements may have used any of our builds. Put on one zero, their energies agreed within 0.13 meV per atom in nine of ten, but about one magnetic run in fifty ended in another state."}, "notes": ["The moments are spins alone, and a site's is that within a sphere whose radius is about 0.4 of its atom's shortest bond. That holds only a third to three quarters of a 4d or 5d ion's spin.", "A label such as O2 counts that element's sites, in the structure's order.", "The values with spin–orbit coupling rest on a further run, with no atom moved and the spins started along c. All the others leave it out.", "With spin–orbit coupling a gap in r²SCAN is usually too narrow, so it needn't be nearer the real one than the gap without.", "The magnetic orders were compared without spin–orbit coupling, which is strong on Os, and can change which is lowest."], "caution": "Some of these results are doubtful; see the notes after them.", "values": {"magnetic_order": "antiferromagnetic", "kind_of_order_is_decided_in_this_method": false, "net_moment_μB_per_formula_unit": 0.0, "site_moments_μB": {"Os": [0.71, -0.71], "O2": [0.11, -0.11], "O6": [0.09, -0.09], "O3": [0.09, -0.09], "O1": [0.07, -0.07]}, "with_spin_orbit": {"sizes_of_spin_moments_μB": {"Os": 0.68}}, "without_it_on_the_same_k_points": {"sizes_of_spin_moments_μB": {"Os": 0.71}}, "list_of_orders": [{"order": "spins opposed in 2/3 of the Os–Os pairs at 5.01 Å and all at 5.10 Å", "energy_meV_per_magnetic_atom": -23}, {"order": "the ground state's order (spins opposed in 2/3 of the Os–Os pairs at 5.01 Å and half at 5.10 Å)", "energy_meV_per_magnetic_atom": -23}, {"order": "spins opposed in 2/3 of the Os–Os pairs at 5.01 Å and none at 5.10 Å", "energy_meV_per_magnetic_atom": -23}, {"order": "spins opposed in none of the Os–Os pairs at 5.01 Å and all at 5.10 Å (0.9 μB on Os)", "energy_meV_per_magnetic_atom": -0.6}, {"order": "parallel spins (0.9 μB on Os)", "energy_meV_per_magnetic_atom": 0}]}, "structure": {"cell": {"a": 11.343, "b": 8.698, "c": 5.024, "beta": 115.81}, "sites": [["Na", "2a", 0, 0, 0], ["Na", "2b", 0, 0.4961, 0.5], ["Os", "4c", 0.2493, 0.8316, 0.7729], ["As", "4c", 0.2368, 0.1637, 0.7127], ["O", "4c", 0.145, 0.3082, 0.4553], ["O", "4c", 0.1451, 0.9994, 0.5142], ["O", "4c", 0.1475, 0.1806, 0.9398], ["O", "4c", 0.1493, 0.5007, 0.0484], ["O", "4c", 0.1497, 0.8028, 0.9761], ["O", "4c", 0.1535, 0.6849, 0.4669]], "relaxed_in": "r²SCAN", "starting_structure": "a calculated one from the Alexandria database"}, "ground_state": {"method": "r²SCAN", "program": "dft", "energy_above_hull_meV_per_atom": 50}, "notes_on_the_results": {"notes": ["By their coarse meshes of k-points, the list's energies can be several meV off.", "The crystal's relaxation began in space group P312 with 9 atoms in the primitive cell, and didn't keep that symmetry.", "The magnetic order is undecided, since the states that were compared may fill their orbitals differently. The values are for the one that ends lowest. Spins are opposed in all of the Os–Os pairs at 4.91 Å and in all at 5.02 Å.", "This is the lowest state found from ten collinear starts. The list's distances and energies, per Os, are from rougher runs with fewer k-points, on the structure to which parallel spins first relaxed. With the two compared states relaxed and with the full k-points, this state lies 67 meV per Os below parallel spins. The order that is lowest in the list ends 58 meV per Os above this one. The list leaves out the state without moments, which lies at +110.", "This order ends lower than in the list, after a relaxation that shifts atoms by up to 0.18 Å.", "The starting structure's symmetry leaves electrons in a partly filled degenerate level, which this order's lower symmetry splits. Parallel spins weren't found with it split alike, so the difference between the two isn't a coupling of spins alone.", "The ground state's band edges weren't searched for again with spin–orbit coupling, so its gap with that may be too wide.", "Without a U, the gap in r²SCAN of a compound with moments on an open d shell can be several times too narrow."]}}